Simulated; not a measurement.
{"formula": "Ni3Se8", "space_group": "R-3", "property": "magnetic moments under pressure", "method": {"name": "r²SCAN, from cells of slightly less and more volume with the shape and atoms relaxed, at 0 K", "program": "dft", "known_error": "In our tests of r²SCAN on three strongly magnetic metals, the net moment's fall with pressure was within 12% of the measured one in two of them, but three times too small in YFe₂, and in 29 crystals whose d ln m/d ln V was 1 or more, another meta-GGA found no magnetic order in half, and typically differed by a factor of two in the rest."}, "notes": ["The remaining notes are on the crystal's structure and ground state.", "Without a U, r²SCAN can turn an insulating sulfide or selenide with moments into a metal, as r²SCAN did GaV₄S₈ in our tests, though most such metals had no gap in HSE06 either.", "r²SCAN can give a metal moments that are too large, or that the real one lacks, and can choose the wrong order."], "caution": "The crystal's structure or ground state is in some doubt; see the notes after the results.", "values": {"log_moment_slope_with_log_volume": 1.09, "hydrostatic_bulk_modulus_GPa": 62.0}, "structure": {"cell": {"a": 8.518, "c": 10.164}, "sites": [["Ni", "9d", 0.5, 0, 0.5], ["Se", "6c", 0, 0, 0.1173], ["Se", "18f", 0.0158, 0.2611, 0.3711]], "relaxed_in": "r²SCAN", "starting_structure": "a calculated one, made by putting other elements into a structure from the Materials Project or the Crystallography Open Database and relaxing it with the learned potential PET-OMat"}, "ground_state": {"method": "r²SCAN", "program": "dft", "energy_above_hull_meV_per_atom": 31, "magnetic_order": "ferrimagnetic", "kind_of_order_is_decided_in_this_method": false}, "notes_on_the_results": {"notes": ["With 2% less and more volume (steps of 0.02 in ln V), and the shape and atoms relaxed, in the same magnetic order, the pressure changes by +1.30 and −1.18 GPa, which is a bulk modulus of 62.0 GPa. Each 1% of volume changes a by 0.34% and c by 0.32%.", "The integral of the spin density's size, which is 0.34 μB per atom, changes by −2.20% when squeezed and by +2.16% when stretched, so d ln m/d ln V is 1.09. The net moment changes by −0.028 and +0.025 μB per formula unit.", "The remaining notes are on the crystal's structure and ground state.", "The magnetic order is undecided, since most of the net moment is that of Ni spins, alone or in chains or layers, on which the other spins' couplings largely cancel, and no order was obtained that differs only in that these alternate.", "In its magnetic order, a distortion strains the crystal by up to 0.3%, which is averaged out in the structure that is given."]}, "run_times": {"this_property": ["r²SCAN relaxation in a fixed cell, 9 runs (11 atoms, 432 k-points, spin-polarised): from 2.7 min (3 steps) to 5.7 min (4 steps) on 16 vCPUs (Intel Xeon), summing to 33 min."]}}